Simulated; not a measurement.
{"formula": "BaPd2Sn2", "space_group": "P4/nmm", "property": "relaxed structure and formation energy", "method": {"name": "r²SCAN", "program": "dft", "known_error": "On alloys and other crystals with few anions or none in our tests, it missed measured formation enthalpies by 0.05 eV per atom and volumes by 1.5% on average. Its competing phases and elements may have used any of our builds. Put on one zero, their energies agreed within 0.13 meV per atom in nine of ten, but about one magnetic run in fifty ended in another state."}, "notes": ["A learned potential took the relaxation's first steps, and DFT finished it. No distortion of lower symmetry was looked for, except any that an order of spins or orbitals brings, so the crystal may be unstable against one.", "The values with spin–orbit coupling rest on a further run, with no atom moved. All the others leave it out.", "The hull is built from a list of measured and predicted phases of these elements, in the same method. Most of those were relaxed by a learned potential and then loosely by DFT, which in a few left the potential's cell as it was.", "In our tests the cohesive energies of 22 transition metals missed by 0.4 eV per atom on average, and a compound carries its elements' errors in proportion.", "The states at the Fermi level are averaged over about 0.1 eV.", "A label such as Pd1 counts that element's sites, in the structure's order.", "The formation energy is relative to bcc Ba, fcc Pd (ferromagnetic in r²SCAN, unlike the real metal; the moments lower that metal by about 10 meV per Pd atom) and grey Sn.", "r²SCAN puts grey tin, the reference for Sn, about 0.1 eV per atom too far below white tin, the metal (against the real difference in Mehl et al., arXiv:2010.07168). So a metal's formation energy can be about 0.1 eV too high for each Sn atom, as our fit to measured intermetallics also finds, with a wide scatter. That changes its energy above the hull only where elemental Sn is a competing phase."], "caution": "Some of these results are doubtful; see the notes after them.", "structure": {"origin_choice": 2, "cell": {"a": 4.764, "c": 10.815}, "sites": [["Ba", "2c", 0.25, 0.25, 0.2471], ["Pd", "2a", 0.75, 0.25, 0], ["Pd", "2c", 0.25, 0.25, 0.6278], ["Sn", "2b", 0.75, 0.25, 0.5], ["Sn", "2c", 0.25, 0.25, 0.884]], "relaxed_in": "r²SCAN", "before_relaxation": {"source": "a calculated one from the Open Quantum Materials Database", "space_group": "P4/nmm", "origin_choice": 2, "cell": {"a": 4.771, "c": 10.945}, "sites": [["Ba", "2c", 0.25, 0.25, 0.2471], ["Pd", "2a", 0.75, 0.25, 0], ["Pd", "2c", 0.25, 0.25, 0.6298], ["Sn", "2b", 0.75, 0.25, 0.5], ["Sn", "2c", 0.25, 0.25, 0.8827]]}}, "values": {"formation_energy_eV_per_atom": -0.749, "energy_above_hull_meV_per_atom": 0, "cohesive_energy_eV_per_atom": 4.1, "band_gap_eV": 0.0, "states_at_fermi_level_per_eV_per_atom": 0.52, "unenhanced_sommerfeld_coefficient_mJ_per_K2_per_mol_of_atoms": 1.22, "density_g_per_cm3": 7.95, "volume_Å3_per_atom": 24.55, "magnetic_order": "none", "formation_energy_with_spin_orbit_eV_per_atom": -0.745, "band_gap_with_spin_orbit_eV": 0.0, "states_at_fermi_level_with_spin_orbit_per_eV_per_atom": 0.52, "dimensions_of_bonding": 3, "is_polar": false, "nearest_neighbours_Å": {"Pd–Sn": 2.69, "Ba–Pd": 3.58}, "neighbours": {"Ba": "8 Pd (4 at 3.58 and 4 at 3.63 Å) and 9 Sn (4 at 3.63, 4 at 3.66 and 1 at 3.93 Å)", "Pd1": "4 Sn at 2.69 Å, 4 Pd at 3.37 Å and 4 Ba at 3.58 Å", "Pd2": "5 Sn (4 at 2.75 and 1 at 2.77 Å) and 4 Ba at 3.63 Å", "Sn1": "4 Pd at 2.75 Å, 4 Sn at 3.37 Å and 4 Ba at 3.63 Å [distorted cuboctahedron]", "Sn2": "5 Pd (4 at 2.69 and 1 at 2.77 Å) and 5 Ba (4 at 3.66 and 1 at 3.93 Å)"}, "lowest_mixture_of_other_formulas": [{"formula": "Ba2Pd5Sn4", "space_group": "Cmce", "share_of_atoms": 0.733, "formation_energy_eV_per_atom": -0.713, "structure_is_by_analogy": true}, {"formula": "BaPdSn2", "space_group": "Cmcm", "share_of_atoms": 0.267, "formation_energy_eV_per_atom": -0.748, "structure_is_by_analogy": true}], "energy_above_that_mixture_meV_per_atom": -26}, "notes_on_the_results": {"notes": ["Another structure of this formula, one from OQMD in space group P2_1/m, lies 3 meV per atom below the crystal, which counts as a tie, and has nearly the same volume.", "No lower state came from starting with parallel or opposed spins."]}, "run_times": {"relaxation_and_ground_state": ["The learned potential PET-MAD, first guess at the structure, which DFT may not use (10 atoms): 8 s on 4 vCPUs (AMD EPYC).", "r²SCAN single point, 9 runs: from 16 s (10 atoms, 128 k-points, light settings) to 52 s (10 atoms, 128 k-points, spin-polarised, light settings) on 4 vCPUs (Intel Xeon), summing to 4.7 min.", "r²SCAN single point, 2 runs (20 atoms, 64 k-points, spin-polarised, light settings): 12 to 17 s each on 16 vCPUs (Intel Xeon).", "r²SCAN relaxation (10 atoms, 192 k-points, 5 steps): 8 s on 16 vCPUs (Intel Xeon).", "r²SCAN single point with band energies (10 atoms, 192 k-points, bands at 93 k-points): 13 s on 16 vCPUs (Intel Xeon).", "r²SCAN single point with density of states (10 atoms, 72 k-points, 576-point k-mesh for the density of states): 37 s on 4 vCPUs (Intel Xeon).", "r²SCAN+SOC single point with density of states (10 atoms, 72 k-points, 576-point k-mesh for the density of states): 23 s on 16 vCPUs (Intel Xeon).", "Together these used 41 vCPU-minutes."]}}